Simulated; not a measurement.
{"property": "core-level binding energies and their shifts (XPS)", "surface": "bare amorphous InGaZnO₄", "species": "HfCl4 (hafnium tetrachloride), adsorbed whole. Its Hf is bonded to 2 O of the surface; 1 of its Cl is bonded to 1 Zn of the surface; 1 of its Cl is bonded to 1 In of the surface; 1 of its Cl is bonded to 1 Ga of the surface.", "structure_from": "r²SCAN+rVV10 in our DFT code relaxed it, after a search with a learned potential. It's the lowest structure found in which the adsorbate stays whole, and its reactions, which may lead lower, weren't searched for. In that functional it lies at -3.81 eV from the clean slab and the free adsorbate.", "series": ["Core levels after adsorption of compounds of Hf on bare amorphous InGaZnO₄, changing the ligands", "Core levels after adsorption of the compounds MCl4 on bare amorphous InGaZnO₄, changing the central atom M"], "slab": "The slab was cut from a glass that the learned potential PET-MAD-S 1.6 quenched from the melt, and that r²SCAN+rVV10 relaxed to zero stress. Its lower part is held, and carries three split water molecules. That potential placed the water, and annealed the slab, and r²SCAN+rVV10 then chose among several forms. Here its cell has 51 O, 12 Zn, 12 In, 12 Ga, 6 H, Hf and 4 Cl in all, on 1.16 nm², which makes 0.86 of the added species per nm². This is one patch of 1.2 nm² of one glass, whose sites differ from each other and from other patches'.", "definition": "A binding energy is the energy that takes one electron out of that atom's core shell, with the other electrons relaxed and the nuclei held, as in the main line of an X-ray photoelectron spectrum (XPS). It counts from the clean face's vacuum level, with the substrate's own lines held where they are on the clean face, as spectra are aligned in practice. A measured spectrum counts from the sample's Fermi level, and so lies several eV lower, so it's the distances between the lines here, the substrate's included, that compare with one. A shift is this line less the other, so that a positive one is a higher binding energy. Its initial-state part is the change in the depth of the shell's Kohn–Sham level without a hole, and its final-state part is the rest, which is negative where the hole is better screened. Satellites, multiplets and vibrations are left out.", "method": "Plane-wave PAW DFT in VASP 6.6.1, in r²SCAN, HSE06 and PBEsol, all on that one structure, with a cutoff of 450 eV, real-space projectors, Gaussian smearing of 0.05 eV, the Γ point, and the Coulomb kernel cut off across the vacuum. The PAW files are O, Zn, In_d, Ga_d, H, Hf_sv_GW and Cl_GW. Each energy is the difference of two self-consistent total energies, with and without the hole (ΔSCF). The hole is spherical and has no spin, and the rest of the core is frozen. The runs have no spin. The electron leaves the slab. Our own classical correction turns the thin slab, with a hole in every cell, into a thick solid with one hole. It treats the hole as a charge in a layered dielectric (after Komsa and Pasquarello, Phys. Rev. Lett. 110, 095505, 2013), whose permittivity is the slab's own answer to a field in r²SCAN. With a hole the bands' fillings are held, with few or no empty bands, so VASP's warnings of too few bands and of their order are expected. The energy is minimised until a step gains under 3 meV, or for at most 16 steps (twice, if those still gain over 30), in PBEsol from the ground state's orbitals, and then in each other functional from the last one's. That aims at the state which grows out of the ground state, though where the hole pulls an empty level down, electrons can drift into it. Charges are Bader's, from critic2, and count the hole's own. They're only a rough guide to a shift, since a hole makes its atom's basin swell, and the border between two atoms of one element moves easily. So a species' gain of Bader electrons overstates what the hole draws from the slab, most of all where its atom is bonded to the surface. A bond here is a distance within about 0.4 Å of the sum of two covalent radii.", "scale": "The calculation gives only differences, so each functional is made to match one measured line of each element, which no shift depends on: Hf 4f7/2 at 14.2 eV from the Fermi level in hafnium (as given by the X-Ray Data Booklet), with HSE06 made to match r²SCAN on HfCl4 gas instead; Cl 2p3/2 at 207.39 eV in HCl gas (as given by Beach, 1985); Zn 2p3/2 at 1021.8 eV from the Fermi level in zinc (as given by the X-Ray Data Booklet), with HSE06 made to match r²SCAN on ZnMe2 gas instead; In 3d5/2 at 443.9 eV from the Fermi level in indium (as given by the X-Ray Data Booklet), with HSE06 made to match r²SCAN on InMe3 gas instead; Ga 2p3/2 at 1116.4 eV from the Fermi level in gallium (as given by the X-Ray Data Booklet), with HSE06 made to match r²SCAN on GaMe3 gas instead; O 1s at 539.9 eV in H2O gas (as given by Ozaki et al., 2016). ", "known_errors": "Our lab check was on OH, water and small molecules on oxides, half of them on TiO₂. r²SCAN missed 14 measured shifts between two lines of one element in one sample by 0.30 eV on average, or 11% of their mean size (HSE06 by 0.31 eV and PBEsol by 0.29 eV), and by 1.1 at most, and had the right sign in 14 of the 14 of 0.2 eV or more. It missed 4 distances between lines of unlike elements by 0.34 eV on average, or 0.16% (HSE06 by 0.26 eV and PBEsol by 0.53 eV), and by 0.5 at most. That met our own marks. It had no case like this one, with such a species on this sort of substrate, so these values' errors may be larger. A transition metal's own line in a compound is less sure: r²SCAN missed 6 measured shifts of Ti, Cr, Fe and Co between gases by 0.45 eV on average, or 18% (HSE06 by 0.30 eV). The scale of Hf, Zn, In and Ga is set in a metallic crystal, and carries over to other materials less well. On such scales r²SCAN's binding energies of gases were off from measurements by -0.1 to +0.1 eV for Sn, -1.2 to -0.3 eV for Ti, -1.1 to -0.3 eV for Cr, +0.3 to +0.4 eV for Fe and +0.2 to +0.9 eV for Co (at most 0.3%), and no other element was tested. A distance between such a line and another element's has that error too, and shifts between like compounds should be surer. On the molecules by which we chose the PAW files, r²SCAN's shifts differed on average from those of all-electron PySCF, whose whole core relaxes, by 0.04 eV for Hf (2%; 3 molecules; 0.25 eV in the final-state part alone), 0.09 eV for Cl (3%; 7 molecules; 0.03 eV in the final-state part alone), 0.14 eV for Zn (6%; 3 molecules; 0.29 eV in the final-state part alone), 0.04 eV for In (2%; 3 molecules; 0.08 eV in the final-state part alone), 0.04 eV for Ga (2%; 4 molecules; 0.29 eV in the final-state part alone) and 0.03 eV for O (2%; 8 molecules; 0.05 eV in the final-state part alone). In tests on a few insulators and semiconductors, a line moved by 0.03 eV on average and 0.16 at most with the holes twice as far apart, at the same coverage (21 holes, in PBEsol); by 0.03 eV on average and 0.10 at most with a thicker slab (9 holes, in PBEsol); by 0.01 eV on average and 0.08 at most with a finer k-mesh (15 holes, in PBEsol); by 0.03 eV on average and 0.13 at most with a cutoff of 600 eV and exact projectors (9 holes, in r²SCAN). Between our thin slabs of one compound, the distance of the substrate's own lines from each other varies by up to about 0.4 eV (0.7 in SrTiO₃). No shift of a surface species from a free molecule was checked against measurements, and such a one also has the error of the face's vacuum level. The lines are for this coverage, and include the field of the species in the other cells. In three PBEsol tests outside metals, a quarter of the coverage moved a line by 0.14 to 0.37 eV, or 14 to 27% of the species' change to the vacuum level. A line also depends on its structure: bonds 0.02 Å shorter moved one molecule's Hf 4f by 0.22 eV.", "not_calculated": "The lines of 1 further sort of atom in or beside the species.", "substrate": {"about": "Its own lines are of a hole on one atom near the clean slab's middle, which is only 5 Å under its outermost atoms, moved by their initial-state shifts to the mean of that element's atoms there.", "binding_energy_eV": {"In 3d5/2": {"r²SCAN": 450.38, "HSE06": 450.5, "PBEsol": 450.19}, "Ga 2p3/2": {"r²SCAN": 1123.01, "HSE06": 1123.15, "PBEsol": 1122.76}, "Zn 2p3/2": {"r²SCAN": 1027.16, "HSE06": 1027.3, "PBEsol": 1027.0}, "O 1s": {"r²SCAN": 536.04, "HSE06": 536.05, "PBEsol": 536.09}}, "standard_deviation_of_those_atoms'_levels_in_r²SCAN_eV": {"In": 0.25, "Ga": 0.2, "Zn": 0.23, "O": 0.27}, "electronic_permittivity_in_the_slab's_middle_in_r²SCAN": 4.2, "change_of_the_vacuum_level_from_the_clean_face's_in_r²SCAN_eV": 0.42}, "lines": [{"line": "Hf 4f7/2", "atom": "Hf1", "which_is": "Hf in HfCl4, bonded to 4 Cl, and to 2 O of the surface", "atoms_like_it_with_itself": 1, "bond_lengths_ang": {"Cl": [2.33, 2.44, 2.54, 2.59], "surface O": [2.0, 2.23]}, "height_over_the_clean_face's_outermost_heavy_atom_ang": 0.5, "binding_energy_eV": {"r²SCAN": 23.15, "HSE06": 23.21, "PBEsol": 22.66}, "shifts": [{"from": "free HfCl4's Hf bonded to 4 Cl", "eV": {"r²SCAN": -1.12, "HSE06": -1.06, "PBEsol": -1.23}, "initial-state_part_in_r²SCAN_eV": 0.08, "final-state_part_in_r²SCAN_eV": -1.2}], "in_r²SCAN": {"bader_charge_without_and_with_the_hole_e": [2.5, 2.53], "species'_gain_of_bader_electrons_with_the_hole": 0.39, "correction_for_the_hole's_images_already_included_eV": 2.92}}, {"line": "Cl 2p3/2", "atom": "Cl2", "which_is": "Cl in HfCl4, bonded to Hf, and to Ga of the surface", "atoms_like_it_with_itself": 1, "bond_lengths_ang": {"Hf": [2.44], "surface Ga": [2.58]}, "height_over_the_clean_face's_outermost_heavy_atom_ang": 0.4, "binding_energy_eV": {"r²SCAN": 204.74, "HSE06": 204.79, "PBEsol": 204.69}, "shifts": [{"from": "free HfCl4's Cl bonded to Hf", "eV": {"r²SCAN": -1.39, "HSE06": -1.36, "PBEsol": -1.45}, "initial-state_part_in_r²SCAN_eV": -0.11, "final-state_part_in_r²SCAN_eV": -1.28}], "in_r²SCAN": {"bader_charge_without_and_with_the_hole_e": [-0.62, 0.06], "species'_gain_of_bader_electrons_with_the_hole": 0.2, "correction_for_the_hole's_images_already_included_eV": 2.88}}, {"line": "Cl 2p3/2", "atom": "Cl3", "which_is": "Cl in HfCl4, bonded to Hf, and to In of the surface", "atoms_like_it_with_itself": 1, "bond_lengths_ang": {"Hf": [2.59], "surface In": [2.58]}, "height_over_the_clean_face's_outermost_heavy_atom_ang": 0.5, "binding_energy_eV": {"r²SCAN": 204.84, "HSE06": 204.9, "PBEsol": 204.76}, "shifts": [{"from": "free HfCl4's Cl bonded to Hf", "eV": {"r²SCAN": -1.29, "HSE06": -1.25, "PBEsol": -1.38}, "initial-state_part_in_r²SCAN_eV": 0.07, "final-state_part_in_r²SCAN_eV": -1.36}], "in_r²SCAN": {"bader_charge_without_and_with_the_hole_e": [-0.65, 0.03], "species'_gain_of_bader_electrons_with_the_hole": 0.22, "correction_for_the_hole's_images_already_included_eV": 2.87}}, {"line": "Cl 2p3/2", "atom": "Cl4", "which_is": "Cl in HfCl4, bonded to Hf, and to Zn of the surface", "atoms_like_it_with_itself": 1, "bond_lengths_ang": {"Hf": [2.54], "surface Zn": [2.3]}, "height_over_the_clean_face's_outermost_heavy_atom_ang": 0.6, "binding_energy_eV": {"r²SCAN": 205.0, "HSE06": 205.06, "PBEsol": 204.93}, "shifts": [{"from": "free HfCl4's Cl bonded to Hf", "eV": {"r²SCAN": -1.13, "HSE06": -1.09, "PBEsol": -1.21}, "initial-state_part_in_r²SCAN_eV": 0.13, "final-state_part_in_r²SCAN_eV": -1.26}], "in_r²SCAN": {"bader_charge_without_and_with_the_hole_e": [-0.63, 0.05], "species'_gain_of_bader_electrons_with_the_hole": 0.26, "correction_for_the_hole's_images_already_included_eV": 2.88}}, {"line": "Cl 2p3/2", "atom": "Cl5", "which_is": "Cl in HfCl4, bonded to Hf", "atoms_like_it_with_itself": 1, "bond_lengths_ang": {"Hf": [2.33]}, "height_over_the_clean_face's_outermost_heavy_atom_ang": 2.8, "binding_energy_eV": {"r²SCAN": 204.26, "HSE06": 204.31, "PBEsol": 204.25}, "shifts": [{"from": "free HfCl4's Cl bonded to Hf", "eV": {"r²SCAN": -1.87, "HSE06": -1.84, "PBEsol": -1.89}, "initial-state_part_in_r²SCAN_eV": -0.76, "final-state_part_in_r²SCAN_eV": -1.11}], "in_r²SCAN": {"bader_charge_without_and_with_the_hole_e": [-0.59, 0.11], "species'_gain_of_bader_electrons_with_the_hole": 0.24, "correction_for_the_hole's_images_already_included_eV": 3.16}}, {"line": "Zn 2p3/2", "atom": "Zn6", "which_is": "surface Zn bonded to 3 O, and to Cl of the species", "atoms_like_it_with_itself": 1, "bond_lengths_ang": {"O": [1.92, 1.98, 2.0], "species Cl": [2.3]}, "height_over_the_clean_face's_outermost_heavy_atom_ang": -1.7, "binding_energy_eV": {"r²SCAN": 1027.75, "HSE06": 1027.9, "PBEsol": 1027.55}, "shifts": [{"from": "the substrate's own line", "eV": {"r²SCAN": 0.59, "HSE06": 0.6, "PBEsol": 0.55}, "initial-state_part_in_r²SCAN_eV": 0.6, "final-state_part_in_r²SCAN_eV": -0.01}], "in_r²SCAN": {"bader_charge_without_and_with_the_hole_e": [1.25, 1.83], "correction_for_the_hole's_images_already_included_eV": 2.69}}, {"line": "In 3d5/2", "atom": "In7", "which_is": "surface In bonded to 4 O, and to Cl of the species", "atoms_like_it_with_itself": 1, "bond_lengths_ang": {"O": [1.97, 2.06, 2.15, 2.32], "species Cl": [2.58]}, "height_over_the_clean_face's_outermost_heavy_atom_ang": -1.2, "binding_energy_eV": {"r²SCAN": 450.68, "HSE06": 450.78, "PBEsol": 450.49}, "shifts": [{"from": "the substrate's own line", "eV": {"r²SCAN": 0.3, "HSE06": 0.27, "PBEsol": 0.3}, "initial-state_part_in_r²SCAN_eV": 0.23, "final-state_part_in_r²SCAN_eV": 0.07}], "in_r²SCAN": {"bader_charge_without_and_with_the_hole_e": [1.85, 2.27], "correction_for_the_hole's_images_already_included_eV": 2.7}}, {"line": "Ga 2p3/2", "atom": "Ga8", "which_is": "surface Ga bonded to 4 O, and to Cl of the species", "atoms_like_it_with_itself": 1, "bond_lengths_ang": {"O": [1.81, 1.87, 1.92, 1.94], "species Cl": [2.58]}, "height_over_the_clean_face's_outermost_heavy_atom_ang": -2.1, "binding_energy_eV": {"r²SCAN": 1123.59, "HSE06": 1123.76, "PBEsol": 1123.31}, "shifts": [{"from": "the substrate's own line", "eV": {"r²SCAN": 0.58, "HSE06": 0.6, "PBEsol": 0.55}, "initial-state_part_in_r²SCAN_eV": 0.41, "final-state_part_in_r²SCAN_eV": 0.17}], "in_r²SCAN": {"bader_charge_without_and_with_the_hole_e": [1.92, 2.28], "correction_for_the_hole's_images_already_included_eV": 2.65}}, {"line": "O 1s", "atom": "O9", "which_is": "surface O bonded to Ga, Zn and In, and to Hf of the species", "atoms_like_it_with_itself": 1, "bond_lengths_ang": {"Ga": [1.92], "Zn": [2.0], "In": [2.4], "species Hf": [2.23]}, "height_over_the_clean_face's_outermost_heavy_atom_ang": -1.7, "binding_energy_eV": {"r²SCAN": 536.49, "HSE06": 536.51, "PBEsol": 536.52}, "shifts": [{"from": "the substrate's own line", "eV": {"r²SCAN": 0.45, "HSE06": 0.47, "PBEsol": 0.43}, "initial-state_part_in_r²SCAN_eV": 0.53, "final-state_part_in_r²SCAN_eV": -0.08}], "in_r²SCAN": {"bader_charge_without_and_with_the_hole_e": [-1.32, -0.83], "correction_for_the_hole's_images_already_included_eV": 2.71}}], "agreement_of_the_functionals": {"shifts_whose_sign_they_agree_on": 9, "shifts_whose_sign_they_disagree_on": 0, "their_mean_span": "0.08 eV, or 8% of the shifts' mean size"}, "clean_face's_top_atoms'_binding_energies_in_r²SCAN_eV": ["Ga bonded to 4 O, 2.5 Å deep: 1122.68", "Ga bonded to 4 O, 1.2 Å deep: 1123.17", "Zn bonded to 3 O, 3.0 Å deep: 1027.48", "Zn bonded to 3 O, 1.9 Å deep: 1028.13", "O bonded to Ga and In, 0.0 Å deep: 535.19", "In bonded to 4 O, 1.1 Å deep: 450.23", "O bonded to 2 Ga and Zn, 3.1 Å deep: 536.43", "O bonded to Zn and 2 Ga, 0.9 Å deep: 537.14", "O bonded to Ga, Zn and In, 2.0 Å deep: 536.06", "O bonded to Ga, Zn and In, 2.1 Å deep: 536.50", "O bonded to 3 Ga, 2.8 Å deep: 535.98", "O bonded to 3 Ga, 1.5 Å deep: 537.15", "O bonded to 2 Ga, 0.4 Å deep: 535.70"], "structure": {"about": "In Å, with z along the outward normal. The atoms with lines are numbered, and the rest of the species and the slab's nearest atoms follow.", "cell_ang": [[10.829, 0.0, 0.0], [0.318, 10.751, 0.0], [0.0, 0.0, 25.0]], "atoms": ["Hf1 0.00 0.00 0.00", "Cl2 -2.20 1.05 -0.07", "Cl3 2.28 -1.22 -0.01", "Cl4 -0.82 -2.40 0.15", "Cl5 0.12 0.35 2.30", "Zn6 -0.95 -2.21 -2.14", "In7 2.86 0.68 -1.65", "Ga8 -1.74 1.13 -2.61", "O9 -0.50 -0.26 -2.15", "O -3.46 0.65 -2.94", "O -1.04 2.83 -2.27", "O -2.79 -2.33 -2.69", "O -1.02 1.06 -4.41", "O 4.73 1.25 -1.42", "O 0.42 -3.39 -2.96", "O 1.13 1.51 -0.69", "O 2.25 -0.72 -3.04", "O 2.16 2.41 -3.03", "In 0.63 -0.25 -4.28", "Ga -3.24 -4.07 -2.34", "Ga 0.80 2.86 -1.91", "Ga 5.55 1.08 -2.99", "Zn 2.41 -2.57 -2.82", "Ga -0.14 -3.80 -4.71", "Ga -1.32 2.66 -5.36", "O -2.84 3.40 -4.66", "O -1.88 -5.10 -3.32", "In -3.61 -1.06 -4.18", "O -0.05 -2.00 -5.30", "O 5.16 -0.54 -3.91", "O -2.87 -5.12 -0.89", "Zn 1.41 -4.87 -1.92"]}, "run_times": ["the ground state of a slab in VASP, in PBEsol and then r²SCAN and then HSE06, with its answer to a field (98 atoms): 5,092 s on 16 vCPUs (Intel Xeon).", "a core hole of a slab in VASP, in PBEsol and then r²SCAN and then HSE06, 9 runs (98 atoms): 1,137 to 2,075 s each on 16 vCPUs (AMD EPYC, Intel Xeon)."]}